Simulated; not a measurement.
{"formula": "NbS3", "space_group": "P2_1/m", "property": "phonon-limited electrical resistivity", "method": {"name": "An attempt at harmonic phonons and their coupling to the electrons by linear response in PBEsol, without spin–orbit coupling", "program": "dft", "known_error": "In our tests on 16 compounds, which were without spin–orbit coupling, it gave 0.45 to 1.6 times the measured resistivities, and typically 0.75 times."}, "notes": ["The second relaxation and the linear response have no dispersion forces.", "It's in PBEsol since the DFT code's linear response in r²SCAN could have outlasted the time that we give a run."], "values": {"resistivity_300K_microohm_cm": null}, "structure": {"cell": {"a": 9.587, "b": 3.356, "c": 14.761, "beta": 107.66}, "sites": [["Nb", "2e", 0.0242, 0.25, 0.3814], ["Nb", "2e", 0.3384, 0.25, 0.0405], ["Nb", "2e", 0.3947, 0.25, 0.7036], ["S", "2e", 0.1274, 0.25, 0.5645], ["S", "2e", 0.4039, 0.25, 0.2236], ["S", "2e", 0.461, 0.25, 0.9053], ["S", "2e", 0.5836, 0.25, 0.4143], ["S", "2e", 0.7715, 0.25, 0.2527], ["S", "2e", 0.7719, 0.25, 0.6015], ["S", "2e", 0.8273, 0.25, 0.0691], ["S", "2e", 0.8405, 0.25, 0.9321], ["S", "2e", 0.932, 0.25, 0.7342]], "relaxed_in": "r²SCAN+rVV10", "starting_structure": "a calculated one from the Materials Project"}, "ground_state": {"method": "r²SCAN+rVV10", "program": "dft", "energy_above_hull_meV_per_atom": 0, "magnetic_order": "none"}, "notes_on_the_results": {"notes": ["No value is given. Its phonons are real at the calculated wavevectors but come out imaginary between them, as they do in a crystal that is nearly unstable, or on a mesh that is too coarse. One such is 1.8i meV, at q = (0.5, 0, −0.5) in the reciprocal axes of the cell that is given, which may be a real instability or the interpolation's fault. There were 2 runs, in which the phonons' mesh, the k-points and the Fermi surface's mesh stood for supercells of the following widths. At 12, 35 and 94 Å, some phonons came out imaginary between the calculated wavevectors. At 14, 28 and 111 Å, the run couldn't be completed. For the linear response, the crystal was first relaxed again in PBEsol, where its volume is 2.1% smaller, its cell's proportions change by 3% and its atoms move by up to 0.14 Å."]}, "run_times": {"this_property": ["PBEsol single point (24 atoms, 24 k-points): 9 s on 4 vCPUs (AMD EPYC).", "PBEsol relaxation, 2 runs (24 atoms): 26 s (84 k-points, 11 steps) and 26 s (216 k-points, 5 steps) on 16 vCPUs (AMD EPYC).", "PBEsol DFPT electron–phonon coupling with its ground state, Boltzmann resistivity and Eliashberg equations, stopped early after an imaginary phonon (24 atoms, 108 k-points, 4-point q-mesh): 14 h on 60 vCPUs (Intel Xeon).", "PBEsol DFPT electron–phonon coupling with its ground state, Boltzmann resistivity and Eliashberg equations, unfinished (24 atoms, 48 k-points, 6-point q-mesh): 20 h on 60 vCPUs (Intel Xeon).", "Together these used 2033 vCPU-hours."]}}